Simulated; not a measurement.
{"formula": "BaIrO3", "space_group": "P6_3mc", "property": "band gap", "method": {"name": "HSE06, without phonons or spin–orbit coupling, but for the values that name the coupling", "program": "dft", "known_error": "In our tests HSE06 closed several narrow gaps, of up to 0.3 eV, and an optical one of 0.75 eV. A zero can also be false where the real crystal has a lower symmetry."}, "notes": ["The calculation keeps the crystal's symmetry, so it could miss a gap that needs orbitals or charges to order, or atoms to pair."], "caution": "The crystal's structure or ground state is in some doubt; see the notes after the results.", "values": {"band_gap_eV": 0.0, "band_gap_with_spin_orbit_eV": 0.0}, "measured": ["Measured on BaIrO3 (9R, C2/m): optical gap 0.15 eV (single crystal, approximate, gap opening below the 180 K magnetic transition)."], "structure": {"cell": {"a": 5.777, "c": 5.099}, "sites": [["Ba", "2b", "1/3", "2/3", 0], ["Ir", "2a", 0, 0, 0.1905], ["O", "6c", 0.1573, 0.8427, 0.4395]], "relaxed_in": "r²SCAN", "starting_structure": "a calculated one from the Alexandria database"}, "ground_state": {"method": "r²SCAN", "program": "dft", "energy_above_hull_meV_per_atom": 10, "band_gap_eV": 0.0, "band_gap_with_spin_orbit_eV": 0.0, "magnetic_order": "none"}, "notes_on_the_results": {"notes": ["When HSE06 is made self-consistent with spin–orbit coupling, there is still no gap.", "The remaining notes are on the crystal's structure and ground state.", "The crystal lies 10 meV per atom above another structure of this formula, one from our own calculations in space group Pnma."]}, "run_times": {"this_property": ["HSE06 single point with band energies (10 atoms, 150 k-points, bands at 5 k-points): 1.7 min on 16 vCPUs (AMD EPYC).", "HSE06 single point (10 atoms, 150 k-points): 35 s on 16 vCPUs (AMD EPYC).", "r²SCAN+SOC single point with band energies (10 atoms, 252 k-points, with a search for the band edges over many further k-points): 18 s on 16 vCPUs (AMD EPYC).", "HSE06+SOC single point with band energies (10 atoms, 150 k-points, bands at 1 k-point): 4.8 min on 16 vCPUs (AMD EPYC).", "Together these used 1.9 vCPU-hours."]}}